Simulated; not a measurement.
{"formula": "RbScTi2O6", "space_group": "C2/c", "property": "spin–orbit splittings at the band edges", "method": {"name": "r²SCAN with spin–orbit coupling", "program": "dft", "known_error": "In our tests on 11 semiconductors with no atom heavier than tellurium, r²SCAN's split-off energies were typically 5% under the measured ones (in Carrier and Wei, arXiv:cond-mat/0403409), while its gaps are usually too narrow, and its spin splittings have had only one test against measurement (Sakano et al., arXiv:1205.3005)."}, "notes": ["The bands, and so the gap, were made self-consistent with spin–orbit coupling, with no atom moved.", "The crystal has an inversion, which with time reversal keeps every level twofold, so no band's spins are split.", "Coordinates of k are in the reciprocal axes of the conventional cell.", "The remaining notes are on the crystal's structure and ground state.", "In a wide-gap oxide of Ti, V, Nb, Ta, Mo or W, the gap in r²SCAN is typically 0 to 15% below the measured edge of absorption, by our tests."], "structure": {"cell": {"a": 9.254, "b": 12.059, "c": 6.395, "beta": 111.86}, "sites": [["Rb", "4e", 0, 0.1041, 0.25], ["Sc", "4e", 0, 0.7921, 0.25], ["Ti", "8f", 0.139, 0.4255, 0.1569], ["O", "8f", 0.0737, 0.2923, 0.0338], ["O", "8f", 0.1178, 0.4678, 0.4371], ["O", "8f", 0.1532, 0.0982, 0.7296]], "relaxed_in": "r²SCAN", "starting_structure": "a calculated one from the Alexandria database"}, "values": {"r²SCAN_gap_without_the_coupling_eV": 3.73, "r²SCAN_gap_with_the_coupling_eV": 3.73, "valence_top_at": "near k = (0, 1, 0.25)", "conduction_bottom_at": "near k = (0.04, 1, −0.1)", "valence_spin_splitting_meV": 0, "valence_spin_splitting_coefficient_α_eV_Å": 0, "conduction_spin_splitting_meV": 0, "conduction_spin_splitting_coefficient_α_eV_Å": 0}, "ground_state": {"method": "r²SCAN", "program": "dft", "energy_above_hull_meV_per_atom": 123, "magnetic_order": "none"}, "notes_on_the_results": {"notes": ["Without the coupling, neither edge is a threefold level that lies clear of the other bands, so no split-off energy is given."]}, "run_times": {"this_property": ["r²SCAN+SOC single point with band energies (20 atoms, 36 k-points, with a search for the band edges over many further k-points): 12 s on 16 vCPUs (AMD EPYC)."]}}